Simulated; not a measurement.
{"formula": "TaPd3", "space_group": "I4/mmm", "property": "relaxed structure and ground state", "method": {"name": "r²SCAN+D3", "program": "dft", "in_general": "The crystal is relaxed with density functional theory in a plane-wave PAW code, using r²SCAN+D3, with spin. That is r²SCAN, a meta-GGA functional, with the D3(BJ) correction for dispersion forces. DFT starts from a learned potential's guess (PET-MAD or PET-OMat) where that lies near the starting structure, and from the starting structure too where the guess goes far. A few collinear magnetic orders are tried wherever a moment survives, and the relaxation keeps the starting symmetry unless such an order lowers it. All this is at 0 K, for perfectly ordered crystals, without zero-point energy, spin–orbit coupling or a Hubbard U. D3 adds an attraction between pairs of atoms, whose strength goes by their elements and their numbers of neighbours. It is used with Becke–Johnson damping and without its three-body term. D4 has one, but its pair terms differ too, since they depend on charges and have other fitted numbers. In the binding between layers, chains or molecules, that difference outweighed the triples in about half of 38 crystals that we compared. For some elements the pairs' strength can change abruptly with the number of neighbours, which put steps of up to 75 meV per atom in the energies of their measured crystals as we scaled the cells. Such steps turned up with Cr, Mn, Fe, Co, Ni, Ge, Mo, Tc, Ru, Pd, In, Sn, W, Re, Tl and Pb, though seldom with some of them."}, "notes": ["The dispersion term of r²SCAN+D3 can change abruptly with an atom's number of neighbours. As we scaled measured crystals' cells, this put steps of up to 2 meV per atom in the energies of some with Pd. We didn't check this crystal or its elements' references for such a step. One could make its cell and energy wrong."], "values": {"volume_Å3_per_atom": 14.95, "density_g_per_cm3": 13.89, "formation_energy_eV_per_atom": -0.493, "band_gap_eV": 0.0, "magnetic_order": "none"}, "structure": {"cell": {"a": 3.875, "c": 7.967}, "sites": [["Ta", "2a", 0, 0, 0], ["Pd", "2b", 0, 0, 0.5], ["Pd", "4d", 0, 0.5, 0.25]], "relaxed_in": "r²SCAN+D3", "starting_structure": "a measured one from the Crystallography Open Database", "before_relaxation": {"space_group": "I4/mmm", "cell": {"a": 3.88, "c": 7.978}, "sites": [["Ta", "2a", 0, 0, 0], ["Pd", "2b", 0, 0, 0.5], ["Pd", "4d", 0, 0.5, 0.25]]}}, "measured": ["Measured at an unlisted temperature: a = 3.880 Å and c = 7.978 Å (Transactions of the Metallurgical Society of AIME 227, 1028, 1963; COD 1523443). The relaxed volume is 0.4% smaller."], "notes_on_the_results": {"notes": ["Relaxed TaPd₃: space group I4/mmm, 4 atoms in the primitive cell, 14.95 Å³ per atom, 13.89 g/cm³", "Neighbours: Ta has 12 Pd (4 at 2.74 and 8 at 2.78 Å) [cuboctahedron]. Pd1 has 4 Ta at 2.74 Å and 8 Pd at 2.78 Å [cuboctahedron]. Pd2 has 8 Pd (4 at 2.74 and 4 at 2.78 Å) and 4 Ta at 2.78 Å [cuboctahedron]. The shortest Ta–Ta distance is 3.88 Å.", "Formation energy: −0.493 eV per atom, from bcc Ta (space group Im-3m) and fcc Pd (space group Fm-3m, ferromagnetic in r²SCAN+D3, unlike the real metal; the moments lower it by about 10 meV per atom).", "Magnetism: no moments. No lower state came from starting with parallel or opposed spins.", "Band gap (r²SCAN+D3): none, so it is a metal. The density of states at the Fermi level, averaged over about 0.1 eV, is 0.33 per eV per atom."]}, "run_times": {"this_calculation": ["r²SCAN+D3 single point, 8 runs: from 4 s (4 atoms, 128 k-points, spin-polarised) to 13 s (8 atoms, 300 k-points, spin-polarised, light settings) on 4 vCPUs (AMD EPYC), summing to 52 s.", "r²SCAN+D3 relaxation (4 atoms, 600 k-points, 6 steps): 6 s on 4 vCPUs (AMD EPYC).", "r²SCAN+D3 relaxation (4 atoms, 3,456 k-points, 4 steps): 6 s on 16 vCPUs (AMD EPYC).", "r²SCAN+D3 single point with band energies (4 atoms, 800 k-points, bands at 301 k-points): 17 s on 4 vCPUs (Intel Xeon).", "s-dftd3, D3 dispersion energies at several volumes (4 atoms): 1 s on 4 vCPUs (AMD EPYC).", "Together these used 6.7 vCPU-minutes."]}}